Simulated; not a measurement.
{"formula": "Th2U2N7", "space_group": "Fd-3m", "property": "plasma frequency and Fermi velocity", "method": {"name": "r²SCAN", "program": "The DFT code and BoltzTraP2 26.3.1", "known_error": "In our tests on 28 metals, its plasma frequencies missed the measured ones by 13% in the median and were mostly too high, most of all in the magnets Fe and FeSn, at 1.7 and 2.6 times the measured."}, "notes": ["BoltzTraP2 interpolated the bands from 35 irreducible k-points. The sums over the Fermi surface are at 300 K, without spin–orbit coupling. The plasma frequency is Drude's, unscreened. All electrons are taken to have one mean free path λ, which isn't calculated. Correlations that make electrons heavier are left out.", "In reality an actinide's 5f bands are much changed by spin–orbit coupling and by correlation, which are left out, so these figures are only a rough guide wherever those bands reach the Fermi level.", "The remaining notes are on the crystal's structure and ground state.", "In our tests against measurement, r²SCAN bound U₂N₃ too strongly, by 0.12 to 0.15 eV per atom, though it had UN's formation energy right."], "values": {"plasma_frequency_eV": 1.41, "rms_fermi_velocity_1e5_m_per_s": 1.38, "resistivity_times_mean_free_path_1e-16_ohm_m2": 34.9}, "structure": {"origin_choice": 2, "cell": {"a": 10.947}, "sites": [["Th", "16c", 0, 0, 0], ["U", "16d", 0.5, 0.5, 0.5], ["N", "8a", 0.125, 0.125, 0.125], ["N", "48f", 0.4133, 0.125, 0.125]], "relaxed_in": "r²SCAN", "starting_structure": "a calculated one from the Alexandria database"}, "ground_state": {"method": "r²SCAN", "program": "dft", "energy_above_hull_meV_per_atom": 24, "magnetic_order": "none"}, "notes_on_the_results": {"notes": ["On their own k-mesh, these sums have 0.59 states per eV and atom at the Fermi level.", "The remaining notes are on the crystal's structure and ground state.", "The ground state's Fermi level lies about 0.1 eV below a gap of about 1.4 eV, with 2 holes between them for every 22 atoms. DFT can miss strong correlation in the 5f bands of uranium, so the real states at the Fermi level may be quite different.", "Spin–orbit coupling takes the ground state's density of states at the Fermi level from 0.57 to 0.44 per eV per atom."]}, "run_times": {"this_property": ["r²SCAN single point with band energies (22 atoms, 5×5×5 k-mesh, bands at 16 k-points): 19 s on 4 vCPUs (Intel Xeon).", "r²SCAN single point with band energies, 2 runs (22 atoms, 5×5×5 k-mesh): 5 s (bands at 35 k-points) and 20 s (bands at 320 k-points) on 16 vCPUs (AMD EPYC).", "BoltzTraP2, band interpolation and Boltzmann transport, 2 runs (22 atoms): 2 s (6 bands, 16 irreducible k-points) and 4 s (8 bands, 35 irreducible k-points) on 4 vCPUs (AMD EPYC).", "Together these used 8.3 vCPU-minutes."]}}